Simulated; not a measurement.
{"formula": "Ca3Zn2Ga3", "space_group": "Cmcm", "property": "relaxed structure and formation energy", "method": {"name": "r²SCAN", "program": "dft", "known_error": "On alloys and other crystals with few anions or none in our tests, it missed measured formation enthalpies by 0.05 eV per atom and volumes by 1.5% on average. Its competing phases and elements may have used any of our builds. Put on one zero, their energies agreed within 0.13 meV per atom in nine of ten, but about one magnetic run in fifty ended in another state."}, "notes": ["The hull is built from a list of measured and predicted phases of these elements, in the same method. Most of those were relaxed by a learned potential and then loosely by DFT, which in a few left the potential's cell as it was.", "The states at the Fermi level are averaged over about 0.1 eV.", "A label such as Ca1 counts that element's sites, in the structure's order.", "The formation energy is relative to fcc Ca, hcp Zn and α-Ga.", "Our list of phases has no other structure of this formula, so none was compared."], "structure": {"cell": {"a": 4.419, "b": 10.749, "c": 14.859}, "sites": [["Ca", "4c", 0, 0.1231, 0.25], ["Ca", "8f", 0, 0.4062, 0.1078], ["Zn", "8f", 0, 0.2977, 0.5972], ["Ga", "4c", 0, 0.8294, 0.25], ["Ga", "8f", 0, 0.1121, 0.038]], "relaxed_in": "r²SCAN", "before_relaxation": {"source": "a calculated one from the Alexandria database", "space_group": "Cmcm", "cell": {"a": 4.457, "b": 10.902, "c": 14.887}, "sites": [["Ca", "4c", 0, 0.1263, 0.25], ["Ca", "8f", 0, 0.4092, 0.1084], ["Zn", "8f", 0, 0.2959, 0.597], ["Ga", "4c", 0, 0.8348, 0.25], ["Ga", "8f", 0, 0.1122, 0.0378]]}}, "values": {"formation_energy_eV_per_atom": -0.479, "energy_above_hull_meV_per_atom": 22, "cohesive_energy_eV_per_atom": 2.69, "band_gap_eV": 0.0, "states_at_fermi_level_per_eV_per_atom": 0.54, "unenhanced_sommerfeld_coefficient_mJ_per_K2_per_mol_of_atoms": 1.27, "density_g_per_cm3": 4.33, "volume_Å3_per_atom": 22.06, "magnetic_order": "none", "dimensions_of_bonding": 3, "is_polar": false, "nearest_neighbours_Å": {"Zn–Ga": 2.57, "Ca–Ga": 3.1}, "neighbours": {"Ca1": "5 Ga (2 at 3.13, 2 at 3.15 and 1 at 3.16 Å), 4 Zn at 3.28 Å and 6 Ca (2 at 3.70 and 4 at 3.84 Å)", "Ca2": "7 Ga at 3.10 to 3.33 Å, 4 Zn (2 at 3.12, 1 at 3.19 and 1 at 3.26 Å) and 4 Ca (1 at 3.70, 1 at 3.79 and 2 at 3.84 Å)", "Zn": "4 Ga (2 at 2.57, 1 at 2.65 and 1 at 2.83 Å) and 6 Ca at 3.12 to 3.28 Å", "Ga1": "2 Zn at 2.65 Å (118° apart) and 7 Ca (2 at 3.13, 1 at 3.16 and 4 at 3.17 Å)", "Ga2": "3 Zn (2 at 2.57 and 1 at 2.83 Å), 1 Ga at 2.66 Å and 6 Ca at 3.10 to 3.33 Å"}, "shortest_distances_of_other_pairs_Å": {"Zn–Zn": 3.78}, "lowest_mixture_of_other_formulas": [{"formula": "CaZnGa", "space_group": "Imm2", "share_of_atoms": 0.75, "formation_energy_eV_per_atom": -0.49, "structure_is_from": "our own calculations"}, {"formula": "CaGa", "space_group": "Cmcm", "share_of_atoms": 0.25, "formation_energy_eV_per_atom": -0.534, "structure_is_from": "the Materials Project"}], "energy_above_that_mixture_meV_per_atom": 22}, "notes_on_the_results": {"notes": ["DFT reaches this structure both by itself and after a learned potential has taken the relaxation's first steps. No distortion of lower symmetry was looked for, except any that an order of spins or orbitals brings, so the crystal may be unstable against one.", "No moments survive from a start with parallel spins."]}, "run_times": {"relaxation_and_ground_state": ["The learned potential PET-MAD, first guess at the structure, which DFT may not use (16 atoms): 11 s on 4 vCPUs (AMD EPYC).", "r²SCAN single point, 3 runs (16 atoms): from 19 s (96 k-points, light settings) to 39 s (30 k-points, spin-polarised) on 4 vCPUs (AMD EPYC), summing to 93 s.", "r²SCAN single point, 2 runs (16 atoms): 14 s (288 k-points) and 14 s (96 k-points, spin-polarised, light settings) on 16 vCPUs (AMD EPYC).", "r²SCAN relaxation, 2 runs (16 atoms): 8 s (40 k-points, 4 steps) and 22 s (120 k-points, 7 steps) on 16 vCPUs (AMD EPYC).", "r²SCAN single point with band energies (16 atoms, 180 k-points, bands at 150 k-points): 18 s on 16 vCPUs (AMD EPYC).", "Together these used 27 vCPU-minutes."]}}